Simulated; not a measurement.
{"material": "monolayer PtS₂ on TiTe₂", "family": "contacts to monolayer semiconductors", "design": {"channel": "PtS2", "contact": "TiTe2", "face": null}, "system": "monolayer PtS₂ on TiTe₂", "channel": "PtS₂", "contact": "TiTe₂", "contact_structure": "1T", "contact_face": "(0001)", "method": "One unstrained sheet on a slab of the contact, relaxed in r²SCAN+rVV10 by our DFT code, with 0.1 eV of Gaussian smearing, from a structure that the learned potential PET-MAD had chosen and relaxed. The free sheet's HSE06 band edges, with spin–orbit shifts from r²SCAN in VASP, are placed by the electrostatic potential at the sheet's innermost atoms. The values are the cells' weighted mean.", "check_against_measurements": {"summary": "Against published spectra of 18 monolayers on clean conductors (such as those of Bruix et al.), hole barriers were 0.20 eV off (root mean square, and 0.64 at worst), and the change from one channel to another 0.13 eV off, while three monolayer transistors' electron barriers (Xing et al. and Liu et al.) were 0.16 to 0.63 eV under the calculated ones. The change from one contact to another is much less sure: in those spectra it was 0.23 eV off, no better than predicting no change (0.20), and in devices, mostly of thicker flakes that were calculated as one sheet, it was 0.34 eV off against 0.42, a gain that rests on one laboratory's series, with only 5 of 14 large calculated changes measured at half their size or more. One more measured contact gave no result, as its relaxation didn't settle. A later comparison, with one spectrum each of MoSSe, WSSe, PtTe₂, phosphorene, arsenene and PbI₂ (such as that of Sakano et al.), was worse: their hole barriers were 0.38 eV off (0.73 for phosphorene), and a change of channel 0.41 eV, against 0.73 for predicting none. Beyond those, only the dichalcogenides of Mo and W, PtSe₂, InSe and GaSe were compared. The other properties, the metallic compounds and most of the other contacts weren't.", "properties": {"electron barrier": {"bar": "missed, with an error of 0.23 eV in a change of contact in spectra, against 0.20 for predicting no change, though it met the bar in devices and, over all the spectra, for a change of channel", "least_change_taken_as_resolved": "0.45 eV"}, "hole barrier": {"bar": "missed, with an error of 0.23 eV in a change of contact in spectra, against 0.20 for predicting no change, though it met the bar in devices and, over all the spectra, for a change of channel", "least_change_taken_as_resolved": "0.45 eV"}}, "failed": {"a barrier's change between two contacts, against spectra": "an error in a change of 0.23 eV, against a bar of 0.40 and 0.20 for predicting no change, though it beat that against devices"}}, "limits": "This is an ideal, clean and static contact to an undoped sheet, unlike a metal that is evaporated straight onto one. The free sheet's edges are moved rigidly, which leaves out the contact's screening of the gap and the mixing of their states. Barriers read from transistors can be far lower. Only pure Fe, Co and Ni have spin, and no charge density wave is looked for, though a contact's free top layer can relax into one. The sheet can shift one thin slab's work function by up to about 0.3 eV.", "definitions": "The electron barrier is the sheet's conduction edge less the Fermi level, and the hole barrier the Fermi level less its valence edge. The spacing is between the two facing planes of atoms. The work of separation parts the two without letting either relax.", "free_sheet": {"structure": "1T", "lattice_A": [3.523, 3.523], "ionisation_energy_eV": 6.964, "electron_affinity_eV": 4.313}, "values": {"electron_barrier_eV": 0.777, "hole_barrier_eV": 1.874, "work_function_of_slab_underside_eV": 4.995, "vacuum_level_change_on_adding_sheet_eV": 0.096, "rigid_work_of_separation_J_per_m2": 0.261, "spacing_between_outer_planes_A": 3.463}, "cells": [{"contact_thickness": "2 layers", "contact_strains": [0.0345, -0.0423], "area_A2": 172.01, "weight": 1, "values": {"electron_barrier_eV": 0.777, "hole_barrier_eV": 1.874, "work_function_of_slab_underside_eV": 4.995, "vacuum_level_change_on_adding_sheet_eV": 0.096, "rigid_work_of_separation_J_per_m2": 0.261, "spacing_between_outer_planes_A": 3.463}, "largest_force_eV_per_A": 0.036, "structure_from_learned_potential": {"cell_A": [[-3.523, 12.205, 0.0], [-14.093, 0.0, 0.0], [0.0, 0.0, 30.159]], "symbols": ["Pt", "S", "S", "Pt", "S", "S", "Pt", "S", "S", "Pt", "S", "S", "Pt", "S", "S", "Pt", "S", "S", "Pt", "S", "S", "Pt", "S", "S", "Pt", "S", "S", "Pt", "S", "S", "Pt", "S", "S", "Pt", "S", "S", "Pt", "S", "S", "Pt", "S", "S", "Pt", "S", "S", "Pt", "S", "S", "Te", "Te", "Te", "Te", "Te", "Te", "Te", "Te", "Te", "Te", "Te", "Te", "Te", "Te", "Ti", "Ti", "Ti", "Ti", "Ti", "Ti", "Ti", "Ti", "Ti", "Ti", "Ti", "Ti", "Ti", "Ti", "Te", "Te", "Te", "Te", "Te", "Te", "Te", "Te", "Te", "Te", "Te", "Te", "Te", "Te", "Te", "Te", "Te", "Te", "Te", "Te", "Te", "Te", "Te", "Te", "Te", "Te", "Te", "Te", "Ti", "Ti", "Ti", "Ti", "Ti", "Ti", "Ti", "Ti", "Ti", "Ti", "Ti", "Ti", "Ti", "Ti", "Te", "Te", "Te", "Te", "Te", "Te", "Te", "Te", "Te", "Te", "Te", "Te", "Te", "Te"], "positions_A": [[-25.676, 6.652, 21.829], [-25.697, 8.67, 23.105], [-23.919, 7.678, 20.592], [-27.446, 9.7, 21.845], [-27.455, 11.724, 23.131], [-25.68, 10.743, 20.654], [-29.187, 12.755, 21.851], [-29.192, 14.799, 23.106], [-27.403, 13.785, 20.65], [-30.945, 15.795, 21.827], [-30.965, 17.836, 23.069], [-29.173, 16.82, 20.585], [-22.143, 6.655, 21.831], [-22.139, 8.68, 23.09], [-20.388, 7.656, 20.556], [-23.921, 9.697, 21.872], [-23.907, 11.716, 23.16], [-22.179, 10.715, 20.624], [-25.671, 12.754, 21.92], [-25.668, 14.812, 23.153], [-23.909, 13.756, 20.683], [-27.42, 15.816, 21.868], [-27.435, 17.866, 23.097], [-25.646, 16.813, 20.621], [-18.616, 6.639, 21.795], [-18.615, 8.672, 23.04], [-16.855, 7.654, 20.535], [-20.386, 9.689, 21.813], [-20.358, 11.705, 23.097], [-18.635, 10.715, 20.552], [-22.143, 12.732, 21.893], [-22.123, 14.782, 23.134], [-20.399, 13.735, 20.619], [-23.895, 15.801, 21.884], [-23.894, 17.864, 23.086], [-22.134, 16.779, 20.604], [-15.102, 6.636, 21.796], [-15.125, 8.663, 23.056], [-13.34, 7.676, 20.57], [-16.863, 9.692, 21.788], [-16.858, 11.712, 23.07], [-15.091, 10.744, 20.584], [-18.614, 12.733, 21.826], [-18.6, 14.769, 23.087], [-16.848, 13.765, 20.585], [-20.373, 15.779, 21.843], [-20.379, 17.834, 23.06], [-18.617, 16.786, 20.568], [0.139, -0.08, 17.246], [-2.646, 2.566, 17.223], [-6.419, 1.666, 17.171], [-10.188, 0.761, 17.209], [-1.638, 6.032, 17.247], [-5.439, 5.163, 17.22], [-9.198, 4.262, 17.223], [-12.959, 3.403, 17.255], [-4.406, 8.646, 17.255], [-8.17, 7.773, 17.233], [-11.93, 6.885, 17.248], [-7.15, 11.278, 17.224], [-10.914, 10.372, 17.199], [-14.703, 9.488, 17.233], [-14.58, 1.975, 15.527], [-3.272, 4.605, 15.515], [-7.055, 3.722, 15.488], [-10.823, 2.824, 15.512], [-16.354, 8.072, 15.529], [-6.031, 7.216, 15.514], [-9.799, 6.322, 15.513], [-13.575, 5.451, 15.534], [-5.008, 10.695, 15.524], [-8.769, 9.818, 15.501], [-12.557, 8.92, 15.512], [-4.252, 1.112, 15.493], [-8.042, 0.208, 15.482], [-15.341, 11.536, 15.512], [-2.098, 0.546, 13.786], [-4.88, 3.171, 13.776], [-8.672, 2.28, 13.772], [-12.441, 1.402, 13.79], [-3.877, 6.655, 13.786], [-7.654, 5.784, 13.776], [-11.434, 4.893, 13.795], [-1.106, 4.033, 13.8], [-6.628, 9.268, 13.78], [-10.41, 8.378, 13.784], [-14.198, 7.502, 13.798], [-9.4, 11.872, 13.77], [-13.193, 10.978, 13.777], [-2.871, 10.122, 13.787], [0.0, 0.0, 10.454], [-2.768, 2.615, 10.454], [-6.543, 1.744, 10.454], [-10.318, 0.872, 10.454], [-1.762, 6.102, 10.454], [-5.537, 5.231, 10.454], [-9.312, 4.359, 10.454], [-13.086, 3.487, 10.454], [-4.53, 8.718, 10.454], [-8.305, 7.846, 10.454], [-12.08, 6.974, 10.454], [-7.298, 11.333, 10.454], [-11.073, 10.461, 10.454], [-14.848, 9.59, 10.454], [-14.68, 2.034, 8.73], [-3.356, 4.65, 8.73], [-7.13, 3.778, 8.73], [-10.905, 2.906, 8.73], [-16.442, 8.137, 8.73], [-6.124, 7.265, 8.73], [-9.899, 6.393, 8.73], [-13.674, 5.521, 8.73], [-5.117, 10.752, 8.73], [-8.892, 9.88, 8.73], [-12.667, 9.008, 8.73], [-4.362, 1.162, 8.73], [-8.137, 0.291, 8.73], [-15.435, 11.624, 8.73], [-2.181, 0.581, 7.0], [-4.949, 3.196, 7.0], [-8.724, 2.325, 7.0], [-12.499, 1.453, 7.0], [-3.943, 6.684, 7.0], [-7.718, 5.812, 7.0], [-11.493, 4.94, 7.0], [-1.174, 4.068, 7.0], [-6.711, 9.299, 7.0], [-10.486, 8.427, 7.0], [-14.261, 7.556, 7.0], [-9.479, 11.914, 7.0], [-13.254, 11.043, 7.0], [-2.936, 10.171, 7.0]]}, "structure_after_dft": {"cell_A": [[-3.523, 12.205, 0.0], [-14.093, 0.0, 0.0], [0.0, 0.0, 30.159]], "symbols": ["Pt", "S", "S", "Pt", "S", "S", "Pt", "S", "S", "Pt", "S", "S", "Pt", "S", "S", "Pt", "S", "S", "Pt", "S", "S", "Pt", "S", "S", "Pt", "S", "S", "Pt", "S", "S", "Pt", "S", "S", "Pt", "S", "S", "Pt", "S", "S", "Pt", "S", "S", "Pt", "S", "S", "Pt", "S", "S", "Te", "Te", "Te", "Te", "Te", "Te", "Te", "Te", "Te", "Te", "Te", "Te", "Te", "Te", "Ti", "Ti", "Ti", "Ti", "Ti", "Ti", "Ti", "Ti", "Ti", "Ti", "Ti", "Ti", "Ti", "Ti", "Te", "Te", "Te", "Te", "Te", "Te", "Te", "Te", "Te", "Te", "Te", "Te", "Te", "Te", "Te", "Te", "Te", "Te", "Te", "Te", "Te", "Te", "Te", "Te", "Te", "Te", "Te", "Te", "Ti", "Ti", "Ti", "Ti", "Ti", "Ti", "Ti", "Ti", "Ti", "Ti", "Ti", "Ti", "Ti", "Ti", "Te", "Te", "Te", "Te", "Te", "Te", "Te", "Te", "Te", "Te", "Te", "Te", "Te", "Te"], "positions_A": [[-25.675, 6.648, 21.85], [-25.694, 8.668, 23.117], [-23.916, 7.674, 20.613], [-27.444, 9.696, 21.864], [-27.453, 11.72, 23.137], [-25.68, 10.736, 20.66], [-29.191, 12.75, 21.869], [-29.192, 14.792, 23.118], [-27.409, 13.778, 20.656], [-30.948, 15.794, 21.851], [-30.961, 17.832, 23.091], [-29.177, 16.815, 20.606], [-22.146, 6.652, 21.859], [-22.147, 8.676, 23.114], [-20.389, 7.659, 20.597], [-23.92, 9.696, 21.889], [-23.914, 11.715, 23.167], [-22.171, 10.718, 20.648], [-25.673, 12.751, 21.926], [-25.673, 14.801, 23.162], [-23.907, 13.757, 20.695], [-27.424, 15.809, 21.884], [-27.437, 17.855, 23.113], [-25.647, 16.81, 20.64], [-18.621, 6.64, 21.839], [-18.618, 8.671, 23.08], [-16.863, 7.652, 20.578], [-20.388, 9.691, 21.856], [-20.364, 11.71, 23.127], [-18.637, 10.713, 20.597], [-22.146, 12.738, 21.919], [-22.127, 14.782, 23.155], [-20.399, 13.739, 20.645], [-23.9, 15.8, 21.91], [-23.901, 17.856, 23.115], [-22.141, 16.784, 20.631], [-15.103, 6.636, 21.83], [-15.119, 8.663, 23.083], [-13.342, 7.669, 20.594], [-16.866, 9.691, 21.83], [-16.857, 11.715, 23.097], [-15.098, 10.731, 20.606], [-18.618, 12.736, 21.862], [-18.602, 14.772, 23.111], [-16.855, 13.761, 20.608], [-20.377, 15.785, 21.874], [-20.379, 17.833, 23.092], [-18.622, 16.789, 20.597], [0.139, -0.101, 17.168], [-2.638, 2.552, 17.165], [-6.413, 1.658, 17.13], [-10.188, 0.749, 17.154], [-1.643, 6.03, 17.174], [-5.43, 5.168, 17.151], [-9.193, 4.262, 17.168], [-12.957, 3.392, 17.193], [-4.397, 8.635, 17.149], [-8.158, 7.766, 17.161], [-11.934, 6.879, 17.183], [-7.137, 11.257, 17.149], [-10.913, 10.361, 17.142], [-14.708, 9.478, 17.153], [-14.574, 1.967, 15.469], [-3.267, 4.599, 15.456], [-7.045, 3.723, 15.444], [-10.812, 2.826, 15.465], [-16.343, 8.065, 15.431], [-6.03, 7.215, 15.424], [-9.801, 6.328, 15.461], [-13.576, 5.447, 15.478], [-5.004, 10.692, 15.427], [-8.773, 9.823, 15.441], [-12.556, 8.927, 15.453], [-4.252, 1.113, 15.448], [-8.034, 0.216, 15.44], [-15.333, 11.539, 15.441], [-2.103, 0.551, 13.74], [-4.885, 3.162, 13.742], [-8.669, 2.273, 13.743], [-12.436, 1.4, 13.751], [-3.875, 6.637, 13.729], [-7.662, 5.768, 13.735], [-11.43, 4.884, 13.763], [-1.104, 4.024, 13.762], [-6.636, 9.263, 13.721], [-10.407, 8.374, 13.744], [-14.181, 7.492, 13.748], [-9.4, 11.874, 13.736], [-13.18, 10.978, 13.738], [-2.86, 10.119, 13.725], [0.0, 0.0, 10.466], [-2.768, 2.615, 10.466], [-6.543, 1.744, 10.466], [-10.318, 0.872, 10.466], [-1.762, 6.102, 10.466], [-5.537, 5.231, 10.466], [-9.312, 4.359, 10.466], [-13.086, 3.487, 10.466], [-4.53, 8.718, 10.466], [-8.305, 7.846, 10.466], [-12.08, 6.974, 10.466], [-7.298, 11.333, 10.466], [-11.073, 10.461, 10.466], [-14.848, 9.59, 10.466], [-14.68, 2.034, 8.761], [-3.356, 4.65, 8.761], [-7.13, 3.778, 8.761], [-10.905, 2.906, 8.761], [-16.442, 8.137, 8.761], [-6.124, 7.265, 8.761], [-9.899, 6.393, 8.761], [-13.674, 5.521, 8.761], [-5.117, 10.752, 8.761], [-8.892, 9.88, 8.761], [-12.667, 9.008, 8.761], [-4.362, 1.162, 8.761], [-8.137, 0.291, 8.761], [-15.435, 11.624, 8.761], [-2.181, 0.581, 7.038], [-4.949, 3.196, 7.038], [-8.724, 2.325, 7.038], [-12.499, 1.453, 7.038], [-3.943, 6.684, 7.038], [-7.718, 5.812, 7.038], [-11.493, 4.94, 7.038], [-1.174, 4.068, 7.038], [-6.711, 9.299, 7.038], [-10.486, 8.427, 7.038], [-14.261, 7.556, 7.038], [-9.479, 11.914, 7.038], [-13.254, 11.043, 7.038], [-2.936, 10.171, 7.038]]}}], "run_times": ["starting structure from the learned potential PET-MAD (132 atoms): 45 s on 16 vCPUs (AMD EPYC).", "r²SCAN+rVV10 relaxation in our DFT code (132 atoms): 595 s on 60 vCPUs (Intel Xeon).", "r²SCAN+rVV10 single point in our DFT code (132 atoms): 276 s on 60 vCPUs (AMD EPYC).", "r²SCAN+rVV10 single points on the whole and its two parts in our DFT code (132 atoms): 245 s on 60 vCPUs (Intel Xeon)."]}